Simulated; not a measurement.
{"property": "core-level binding energies and their shifts (XPS)", "surface": "bare NiSi(010), in the setting Pnma, whose b is the shortest axis", "species": "SOCl2 (thionyl chloride), adsorbed whole. Its O is bonded to 1 Si of the surface; 2 of its Cl are each bonded to 1 Ni of the surface; its S is bonded to 1 Si of the surface.", "structure_from": "r²SCAN+rVV10 in our DFT code relaxed it, after a search with a learned potential. It's the lowest structure found in which the adsorbate stays whole, but the search also met a lower product of a reaction. In that functional it lies at -3.83 eV from the clean slab and the free adsorbate.", "series": ["Core levels after adsorption of chlorinating gases on bare NiSi(010), in the setting Pnma, whose b is the shortest axis, changing the gas", "Core levels after adsorption of compounds of S on bare NiSi(010), in the setting Pnma, whose b is the shortest axis, changing the ligands", "Core levels after adsorption of SOCl2 on bare silicides and aluminides, changing the compound"], "slab": "The slab was cut from the bulk crystal, with 5 atomic layers. The lowest 2 are held at the bulk's places. Here its cell has 40 Ni, 40 Si, S, O and 2 Cl in all, on 1.13 nm², which makes 0.89 of the added species per nm². This five-layer slab takes a (1×2) distortion of up to 0.5 Å, which is calculated and not a measured one, and an adsorbate can change it. The clean face is metastable, as a rearranged form of a slab of 80 atoms lies about 0.1 eV lower in r²SCAN+rVV10.", "definition": "A binding energy is the energy that takes one electron out of that atom's core shell, with the other electrons relaxed and the nuclei held, as in the main line of an X-ray photoelectron spectrum (XPS). It counts from the Fermi level. For a shift from a gas, the clean face's work function is added. A shift is this line less the other, so that a positive one is a higher binding energy. Its initial-state part is the change in the depth of the shell's Kohn–Sham level without a hole, and its final-state part is the rest, which is negative where the hole is better screened. Satellites, multiplets and vibrations are left out.", "method": "Plane-wave PAW DFT in VASP 6.6.1, in r²SCAN, RPBE and PBEsol, all on that one structure, with a cutoff of 450 eV, real-space projectors, Gaussian smearing of 0.15 eV, a shifted 3×3 mesh, and the Coulomb kernel cut off across the vacuum. The PAW files are Ni, Si_GW, S_GW, O and Cl_GW. Each energy is the difference of two self-consistent total energies, with and without the hole (ΔSCF). The hole is spherical and has no spin, and the rest of the core is frozen. The runs have no spin. The electron goes to the Fermi level. Our own classical correction, for a charge and its mirror image with the calculated dipole, takes out the repulsion of the hole's periodic images. Charges are Bader's, from critic2, and count the hole's own. They're only a rough guide to a shift, since a hole makes its atom's basin swell, and the border between two atoms of one element moves easily. So a species' gain of Bader electrons overstates what the hole draws from the slab, most of all where its atom is bonded to the surface. A bond here is a distance within about 0.4 Å of the sum of two covalent radii.", "scale": "The calculation gives only differences, so each functional is made to match one measured line of each element, which no shift depends on: Cl 2p3/2 at 207.39 eV in HCl gas (as given by Beach, 1985); S 2p3/2 at 170.2 eV in H2S gas (as given by Jolly, 1980); O 1s at 539.9 eV in H2O gas (as given by Ozaki et al., 2016); Ni 2p3/2 at 852.8 eV from the Fermi level in NiAl (as given by Hsu et al., 1988); Si 2p3/2 at 107.1 eV in SiH4 gas (our estimate from the 107.3 eV that Ozaki et al., 2016 give for Si 2p, which we take for the doublet's centre).", "known_errors": "Our lab check was on faces of metals, clean and with atoms or small molecules. r²SCAN missed 19 measured shifts of the substrate's own top atoms by 0.07 eV on average, or 20% of their mean size (RPBE by 0.06 eV and PBEsol by 0.06 eV), and by 0.1 at most, and had the right sign in 15 of the 15 of 0.2 eV or more. It missed 34 binding energies by 0.20 eV on average, or 0.05% (RPBE by 0.26 eV and PBEsol by 0.27 eV), and by 0.7 at most. In a change of those from one species or surface to another it missed by 0.29 eV, or 23% of the changes' mean size. That met our own marks. It had no case like this one, with such a species on this sort of substrate, so these values' errors may be larger. The scale of Ni is set in a metallic crystal, and carries over to other materials less well. On such scales r²SCAN's binding energies of gases were off from measurements by -0.1 to +0.1 eV for Sn, -1.2 to -0.3 eV for Ti, -1.1 to -0.3 eV for Cr, +0.3 to +0.4 eV for Fe and +0.2 to +0.9 eV for Co (at most 0.3%), and no other element was tested. A distance between such a line and another element's has that error too, and shifts between like compounds should be surer. On the molecules by which we chose the PAW files, r²SCAN's shifts differed on average from those of all-electron PySCF, whose whole core relaxes, by 0.09 eV for Cl (3%; 7 molecules; 0.03 eV in the final-state part alone), 0.29 eV for S (6%; 6 molecules; 0.05 eV in the final-state part alone), 0.03 eV for O (2%; 8 molecules; 0.05 eV in the final-state part alone), 0.08 eV for Ni (8%; 3 molecules; 0.23 eV in the final-state part alone) and 0.18 eV for Si (7%; 6 molecules; 0.11 eV in the final-state part alone). In tests on Al, Cu or Ru, a line moved by 0.02 eV on average and 0.07 at most with the holes twice as far apart, at the same coverage (6 holes, in PBEsol); by 0.01 eV on average and 0.02 at most with a finer k-mesh (6 holes, in PBEsol); by 0.04 eV on average and 0.14 at most with a cutoff of 600 eV and exact projectors (6 holes, in r²SCAN). At the top of a tall species the holes' distance moved one by 0.11 eV. No thicker slab of a metal was tested. No shift of a surface species from a free molecule was checked against measurements, and such a one also has the error of the face's vacuum level. The lines are for this coverage, and include the field of the species in the other cells. In three PBEsol tests outside metals, a quarter of the coverage moved a line by 0.14 to 0.37 eV, or 14 to 27% of the species' change to the vacuum level. A line also depends on its structure: bonds 0.02 Å shorter moved one molecule's Hf 4f by 0.22 eV.", "substrate": {"about": "Its own lines are of a hole in a supercell of 96 atoms of the bulk crystal, at the slab's calculated lattice. The scales' crystals have lattices of their own, so even a pure metal's line can differ a little from the one that sets its scale.", "binding_energy_eV": {"Ni 2p3/2": {"r²SCAN": 853.74, "RPBE": 853.68, "PBEsol": 853.66}, "Si 2p3/2": {"r²SCAN": 99.57, "RPBE": 99.68, "PBEsol": 99.77}}, "clean_face's_work_function_eV": {"r²SCAN": 4.72, "RPBE": 4.54, "PBEsol": 4.73}, "work_function_with_the_species_in_r²SCAN_eV": 4.94}, "lines": [{"line": "Cl 2p3/2", "atom": "Cl1", "which_is": "Cl in SOCl2, bonded to S, and to Ni of the surface", "atoms_like_it_with_itself": 2, "bond_lengths_ang": {"S": [2.41], "surface Ni": [2.26]}, "height_over_the_clean_face's_outermost_heavy_atom_ang": 2.3, "binding_energy_eV": {"r²SCAN": 198.09, "RPBE": 198.14, "PBEsol": 198.19}, "shifts": [{"from": "free SOCl2's Cl bonded to S", "eV": {"r²SCAN": -3.62, "RPBE": -3.65, "PBEsol": -3.5}, "initial-state_part_in_r²SCAN_eV": -0.68, "final-state_part_in_r²SCAN_eV": -2.94}], "in_r²SCAN": {"bader_charge_without_and_with_the_hole_e": [-0.42, 0.02], "species'_gain_of_bader_electrons_with_the_hole": 0.7, "range_of_the_like_atoms'_initial-state_shifts_from_this_one_eV": [0.0, 0.15], "correction_for_the_hole's_images_already_included_eV": -0.01}}, {"line": "S 2p3/2", "atom": "S2", "which_is": "S in SOCl2, bonded to O and 2 Cl, and to Si of the surface", "atoms_like_it_with_itself": 1, "bond_lengths_ang": {"O": [1.58], "Cl": [2.38, 2.41], "surface Si": [2.52]}, "height_over_the_clean_face's_outermost_heavy_atom_ang": 2.1, "binding_energy_eV": {"r²SCAN": 164.03, "RPBE": 163.97, "PBEsol": 164.05}, "shifts": [{"from": "free SOCl2's S bonded to O and 2 Cl", "eV": {"r²SCAN": -5.64, "RPBE": -5.58, "PBEsol": -5.38}, "initial-state_part_in_r²SCAN_eV": -1.35, "final-state_part_in_r²SCAN_eV": -4.29}], "in_r²SCAN": {"bader_charge_without_and_with_the_hole_e": [0.86, 0.52], "species'_gain_of_bader_electrons_with_the_hole": 1.1, "correction_for_the_hole's_images_already_included_eV": 0.0}}, {"line": "O 1s", "atom": "O3", "which_is": "O in SOCl2, bonded to S, and to Si of the surface", "atoms_like_it_with_itself": 1, "bond_lengths_ang": {"S": [1.58], "surface Si": [1.74]}, "height_over_the_clean_face's_outermost_heavy_atom_ang": 1.6, "binding_energy_eV": {"r²SCAN": 532.21, "RPBE": 532.08, "PBEsol": 532.23}, "shifts": [{"from": "free SOCl2's O bonded to S", "eV": {"r²SCAN": -2.21, "RPBE": -2.39, "PBEsol": -2.23}, "initial-state_part_in_r²SCAN_eV": 0.48, "final-state_part_in_r²SCAN_eV": -2.69}], "in_r²SCAN": {"bader_charge_without_and_with_the_hole_e": [-1.39, -0.86], "species'_gain_of_bader_electrons_with_the_hole": 0.65, "correction_for_the_hole's_images_already_included_eV": 0.0}}, {"line": "Ni 2p3/2", "atom": "Ni4", "which_is": "surface Ni bonded to 4 Si, and to Cl of the species", "atoms_like_it_with_itself": 2, "bond_lengths_ang": {"Si": [2.23, 2.3, 2.3, 2.35], "species Cl": [2.26]}, "height_over_the_clean_face's_outermost_heavy_atom_ang": 0.2, "binding_energy_eV": {"r²SCAN": 852.93, "RPBE": 852.89, "PBEsol": 852.89}, "shifts": [{"from": "the substrate's own line", "eV": {"r²SCAN": -0.81, "RPBE": -0.79, "PBEsol": -0.78}, "initial-state_part_in_r²SCAN_eV": -0.78, "final-state_part_in_r²SCAN_eV": -0.03}], "in_r²SCAN": {"bader_charge_without_and_with_the_hole_e": [-0.33, 0.02], "correction_for_the_hole's_images_already_included_eV": 0.0}}, {"line": "Si 2p3/2", "atom": "Si5", "which_is": "surface Si bonded to 4 Ni and Si, and to S of the species", "atoms_like_it_with_itself": 1, "bond_lengths_ang": {"Ni": [2.3, 2.33, 2.38, 2.39], "Si": [2.52], "species S": [2.52]}, "height_over_the_clean_face's_outermost_heavy_atom_ang": 0.0, "binding_energy_eV": {"r²SCAN": 99.61, "RPBE": 99.69, "PBEsol": 99.81}, "shifts": [{"from": "the substrate's own line", "eV": {"r²SCAN": 0.04, "RPBE": 0.01, "PBEsol": 0.05}, "initial-state_part_in_r²SCAN_eV": 0.15, "final-state_part_in_r²SCAN_eV": -0.11}], "in_r²SCAN": {"bader_charge_without_and_with_the_hole_e": [0.52, -0.22], "correction_for_the_hole's_images_already_included_eV": 0.0}}, {"line": "Si 2p3/2", "atom": "Si6", "which_is": "surface Si bonded to 4 Ni and Si, and to O of the species", "atoms_like_it_with_itself": 1, "bond_lengths_ang": {"Ni": [2.27, 2.37, 2.37, 2.41], "Si": [2.48], "species O": [1.74]}, "height_over_the_clean_face's_outermost_heavy_atom_ang": 0.1, "binding_energy_eV": {"r²SCAN": 100.02, "RPBE": 100.06, "PBEsol": 100.16}, "shifts": [{"from": "the substrate's own line", "eV": {"r²SCAN": 0.46, "RPBE": 0.39, "PBEsol": 0.39}, "initial-state_part_in_r²SCAN_eV": 0.27, "final-state_part_in_r²SCAN_eV": 0.19}], "in_r²SCAN": {"bader_charge_without_and_with_the_hole_e": [0.93, 0.26], "correction_for_the_hole's_images_already_included_eV": 0.0}}], "agreement_of_the_functionals": {"shifts_whose_sign_they_agree_on": 5, "shifts_whose_sign_they_disagree_on": 0, "other_shifts_within_0.1_eV_of_zero_in_one_or_more": 1, "their_mean_span": "0.12 eV, or 6% of the shifts' mean size"}, "clean_face's_top_atoms'_binding_energies_in_r²SCAN_eV": ["Si bonded to 4 Ni and Si, 0.0 Å deep: 98.99", "Ni bonded to 4 Si, 0.0 Å deep: 852.90", "Si bonded to 5 Ni, 0.0 Å deep: 99.49", "Ni bonded to 5 Si, 0.1 Å deep: 852.82", "Ni bonded to 6 Si, 1.4 Å deep: 853.49", "Si bonded to 6 Ni and Si, 1.7 Å deep: 99.35", "Ni bonded to 6 Si, 2.0 Å deep: 853.55"], "structure": {"about": "In Å, with z along the outward normal. The atoms with lines are numbered, and the rest of the species and the slab's nearest atoms follow.", "cell_ang": [[10.179, 0.0, 0.0], [0.0, 11.095, 0.0], [0.0, 0.0, 19.0]], "atoms": ["Cl1 0.00 0.00 0.00", "S2 1.31 -2.02 -0.14", "O3 0.08 -2.87 -0.65", "Ni4 0.40 0.75 -2.10", "Si5 2.02 -0.87 -2.27", "Si6 -0.38 -3.46 -2.22", "Cl 2.76 -3.90 -0.08", "Si 1.33 1.59 -3.93", "Ni -2.08 -4.96 -2.28", "Si -0.97 -0.18 -3.69", "Ni 2.93 -4.94 -2.14", "Ni 0.55 -1.90 -3.75", "Si -0.34 2.96 -2.35", "Ni -1.97 -2.42 -3.62", "Ni 2.98 1.30 -2.41", "Ni 3.06 -2.46 -3.72", "Ni 0.42 -5.73 -2.42", "Si 1.48 -4.12 -3.72", "Si 3.99 -0.27 -3.72", "Ni -2.10 1.42 -2.41", "Si 4.67 -3.56 -2.47", "Si -1.15 -5.94 -4.01", "Si 2.14 -1.34 -5.51", "Si -0.40 -3.00 -5.51", "Ni 0.45 0.17 -5.55", "Si -3.52 -4.07 -3.74"]}, "run_times": ["the ground state of a slab in VASP, in PBEsol and then RPBE and then r²SCAN (84 atoms): 1,282 s on 16 vCPUs (Intel Xeon).", "a core hole of a slab in VASP, in PBEsol and then RPBE and then r²SCAN, 6 runs (84 atoms): 1,527 to 2,226 s each on 16 vCPUs (AMD EPYC)."]}